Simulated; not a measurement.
{"material": "ZrO2 with Zn on 6.25% of the cation sites and Mo on 6.25% of the cation sites, stress-free", "wanted": "its permittivity, stiffness and piezoelectric constants", "series": ["Fluorite oxides with 2 Zn on cation sites and 2 Mo on cation sites, in a cell of 32 formula units, stress-free: the host changes", "ZrO2 with 2 X on cation sites and 2 Mo on cation sites, in a cell of 32 formula units, stress-free: the element X changes", "ZrO2 with n Zn on cation sites and n Mo on cation sites, in a cell of 32 formula units, stress-free: the number n changes"], "method": "Plane-wave PAW DFT in our DFT code, at 0 K, in a neutral periodic cell of 32 formula units, Zr28Zn2Mo2O64, with a smooth cutoff centred at 570 eV (510 in HSE06). Structures were searched with the learned potential PET-MAD, and relaxed on the forces of r²SCAN+rVV10. The cations are in one fixed quasi-random arrangement. The search for the tetragonal phase leans against forms in which Hf and Zr lose their eighth bond, so such a form can lie lower. The cell's edges are relaxed and its angles held, but for the monoclinic one. Values in r²SCAN, PBEsol, LDA and HSE06 are each relaxed again in that functional, on its own lattice. Gaps are between the last filled and the first empty level on four k-points that include Γ, after a search for lower electronic states. Optical permittivities and Born charges are by perturbation theory, on k-points that our DFT code refines. The ions' harmonic response, the stiffness and the Berry phases are by finite differences on the k-point (¼, ¼, ¼), and in HSE06 on those four points.", "definitions": "Permittivities are relative and at fixed strain, stiffnesses are at fixed field, and piezoelectric constants are the proper ones. All are those of one domain, with no part from moving walls, hopping defects or a change of phase. Axes 1, 2 and 3 are x, y and z, which lie along or near each cell's a, b and c. In the polar phase a is the long axis, and c points along the polarisation as counted from the fluorite structure. The tetragonal phase has a cell like the fluorite's, and its fourfold axis is that of its largest shift, which is usually a. d33f is along c, with the plane across it clamped. A mean is a third of the trace. The effective polar frequency is that at which one vibration with all the Born charges' strength would give the ions' part of the permittivity. The shifts are means along axis 3, for a field or a strain along it, and linearity is tested only there. Coordinations are Hoppe's effective ones.", "known_errors": ["Mean errors of r²SCAN+rVV10 against measurements at room temperature, with marks that were set beforehand: monoclinic and polar fluorites' static permittivity, 17% on 4 values (mark 25%); bulk yttria-stabilised zirconia's static permittivity, 21% on 4 values (mark 20%) and 44% on 1 change with doping, which misses; doped tetragonal and cubic films' static permittivity, 41% on 6 values (mark 25%), which misses; yttria-stabilised zirconia's optical permittivity, 9% on 1 value (mark 10%).", "For HfO2 and its alloys alone, the sizes were off by these amounts: static permittivity −31 to +145% (8 values).", "For ZrO2 and its alloys alone, the sizes were off by these amounts: static permittivity −11 to +27% (6 values); optical permittivity +9% (1 value).", "Laboratories differ by up to about half on these permittivities. Stiffnesses, piezoelectric constants, strained films and uncompensated vacancies weren't checked against measurements.", "Against denser k-meshes, in one or two doped cells, the semilocal permittivities, stiffnesses and e33 moved by 0.2% at most, and the shears' e by under 2%, but the one k-point splits tetragonal HfO2's two equal principal values by up to 6%.", "In 16 polar cells VASP, along our DFT code's patterns of shifts, differed on average by 2.9% in the ions' part of ε33, 3.7% in e33 and 0.6% in C33.", "In 3 doped hafnias, the standard deviation between two or three quasi-random arrangements was 0 to 2% in the monoclinic phase's mean static permittivity, 1 to 5% in the polar one's, 18 to 39% in the tetragonal one's and 7 to 43% in e33.", "In 5 doped zirconias, the standard deviation between two or three quasi-random arrangements was 0 to 1% in the monoclinic phase's mean static permittivity, 1 to 10% in the polar one's, 2 to 7% in the tetragonal one's and 3 to 32% in e33."], "doubts": ["Some of these results are doubtful; see the notes after them."], "phases": {"polar orthorhombic (Pca2₁)": {"mean_static_permittivity": {"r²SCAN+rVV10": 27.8, "r²SCAN": 30.7, "PBEsol": 29.3, "LDA": 26.9, "HSE06": 29.0}, "static_permittivity_11_22_33": {"r²SCAN+rVV10": [22.5, 29.6, 31.4], "r²SCAN": [22.8, 32.9, 36.5], "PBEsol": [24.0, 32.0, 31.8], "LDA": [22.7, 29.2, 28.8], "HSE06": [21.6, 30.6, 34.7]}, "mean_optical_permittivity": {"r²SCAN+rVV10": 5.27, "r²SCAN": 5.22, "PBEsol": 5.78, "LDA": 5.79, "HSE06": 4.76}, "e33_C_per_m2": {"r²SCAN+rVV10": -1.95, "r²SCAN": -2.51, "PBEsol": -1.77, "LDA": -1.88, "HSE06": -1.93}, "e31_C_per_m2": {"r²SCAN+rVV10": -2.77, "r²SCAN": -4.35, "PBEsol": -2.5, "LDA": -1.81, "HSE06": -3.18}, "e32_C_per_m2": {"r²SCAN+rVV10": -2.34, "r²SCAN": -3.11, "PBEsol": -2.12, "LDA": -1.9, "HSE06": -2.46}, "e15_C_per_m2": {"r²SCAN+rVV10": -0.34, "r²SCAN": -0.51, "PBEsol": -0.32, "LDA": -0.21, "HSE06": -0.43}, "e24_C_per_m2": {"r²SCAN+rVV10": 0.81, "r²SCAN": 0.7, "PBEsol": 0.85, "LDA": 0.85, "HSE06": 0.61}, "d33_pm_per_V": {"r²SCAN+rVV10": -2.7, "r²SCAN": -4.1, "PBEsol": -2.4, "LDA": -3.4, "HSE06": -2.5}, "d31_pm_per_V": {"r²SCAN+rVV10": -7.3, "r²SCAN": -21.3, "PBEsol": -6.5, "LDA": -2.9, "HSE06": -12.3}, "d32_pm_per_V": {"r²SCAN+rVV10": -3.6, "r²SCAN": -5.3, "PBEsol": -3.3, "LDA": -3.0, "HSE06": -3.5}, "d15_pm_per_V": {"r²SCAN+rVV10": -4.6, "r²SCAN": -10.4, "PBEsol": -4.6, "LDA": -2.5, "HSE06": -8.4}, "d24_pm_per_V": {"r²SCAN+rVV10": 10.6, "r²SCAN": 8.9, "PBEsol": 12.0, "LDA": 11.3, "HSE06": 8.3}, "d33f_pm_per_V": {"r²SCAN+rVV10": -5.61, "r²SCAN": -8.01, "PBEsol": -5.23, "LDA": -5.3, "HSE06": -5.43}, "C11_C22_C33_GPa": {"r²SCAN+rVV10": [304, 351, 353], "r²SCAN": [217, 330, 341], "PBEsol": [300, 341, 342], "LDA": [356, 364, 355], "HSE06": [230, 347, 358]}, "C23_C13_C12_GPa": {"r²SCAN+rVV10": [116, 86, 113], "r²SCAN": [99, 47, 67], "PBEsol": [117, 91, 116], "LDA": [127, 114, 146], "HSE06": [113, 57, 82]}, "C44_C55_C66_GPa": {"r²SCAN+rVV10": [77, 73, 101], "r²SCAN": [74, 58, 93], "PBEsol": [72, 69, 94], "LDA": [76, 80, 103], "HSE06": [74, 51, 83]}, "Hill_bulk_and_shear_moduli_GPa": {"r²SCAN+rVV10": [181, 94], "r²SCAN": [136, 85], "PBEsol": [180, 89], "LDA": [205, 96], "HSE06": [154, 83]}, "gap_eV": {"r²SCAN+rVV10": 2.2, "r²SCAN": 2.24, "PBEsol": 1.93, "LDA": 1.9, "HSE06": 3.47}, "lattice_constants_A": {"r²SCAN+rVV10": [5.266, 5.037, 5.07], "r²SCAN": [5.291, 5.05, 5.086], "PBEsol": [5.252, 5.028, 5.059], "LDA": [5.202, 4.992, 5.018], "HSE06": [5.302, 5.039, 5.078]}, "what_explains_them_in_r²SCAN+rVV10": {"volume_per_cation_site_A3": 33.62, "density_g_per_cm3": 6.021, "by_element": {"Zn": {"coordination": 5.5, "bond_A": 2.12, "bader_charge_e": 1.41, "mean_born_charge_e": 2.61, "shift_against_O_pm_per_MV_per_cm": 0.8, "shift_against_O_pm_per_percent_of_strain": -1.44}, "Zr": {"coordination": 6.6, "bond_A": 2.138, "bader_charge_e": 2.69, "mean_born_charge_e": 5.41, "shift_against_O_pm_per_MV_per_cm": 1.09, "shift_against_O_pm_per_percent_of_strain": -1.34}, "Mo": {"coordination": 6.0, "bond_A": 1.952, "bader_charge_e": 2.85, "mean_born_charge_e": 6.41, "shift_against_O_pm_per_MV_per_cm": 1.03, "shift_against_O_pm_per_percent_of_strain": -1.21}, "O": {"coordination": 3.2, "bond_A": 2.117, "bader_charge_e": -1.31, "mean_born_charge_e": -2.65}}, "largest_shear_stress_that_the_held_shape_leaves_GPa": 0.6, "anions'_mean_polar_shift_A": 0.272, "effective_polar_frequency_per_cm": 290, "ions'_part_of_the_permittivity_33": {"linear": 26.2, "between fields of ±1 MV/cm": 26.3}, "with_the_ions_clamped": {"e33_C_per_m2": 0.65, "C33_GPa": 422}, "ions'_part_of_e33_C_per_m2": {"linear": -2.6, "between strains of ±0.5%": -2.6}}}, "tetragonal (P4₂/nmc)": {"mean_static_permittivity": {"r²SCAN+rVV10": 38.6, "r²SCAN": 39.5, "PBEsol": 40.2, "LDA": 38.8, "HSE06": 36.4}, "static_permittivity's_principal_values": {"r²SCAN+rVV10": [21.0, 44.0, 51.0], "r²SCAN": [21.0, 45.0, 52.4], "PBEsol": [22.6, 42.3, 55.6], "LDA": [22.4, 39.8, 54.3], "HSE06": [21.1, 39.6, 48.5]}, "mean_optical_permittivity": {"r²SCAN+rVV10": 5.15, "r²SCAN": 5.11, "PBEsol": 5.65, "LDA": 5.67, "HSE06": 4.73}, "gap_eV": {"r²SCAN+rVV10": 2.34, "r²SCAN": 2.4, "PBEsol": 2.07, "LDA": 1.99, "HSE06": 3.69}, "lattice_constants_A": {"r²SCAN+rVV10": [5.213, 5.096, 5.077], "r²SCAN": [5.236, 5.108, 5.09], "PBEsol": [5.19, 5.091, 5.069], "LDA": [5.132, 5.051, 5.03], "HSE06": [5.214, 5.098, 5.077]}, "share_of_Hf_and_Zr_with_eight_bonds_of_those_that_vacancies_allow": {"r²SCAN+rVV10": 0.68, "r²SCAN": 0.64, "PBEsol": 0.57, "LDA": 0.61, "HSE06": 0.57}, "no_value": {"r²SCAN+rVV10": "It's unstable against some strain, so nothing that rests on its stiffness is given."}, "what_explains_them_in_r²SCAN+rVV10": {"volume_per_cation_site_A3": 33.72, "density_g_per_cm3": 6.003, "by_element": {"Zn": {"coordination": 4.6, "bond_A": 2.059, "bader_charge_e": 1.4, "mean_born_charge_e": 2.51, "shift_against_O_pm_per_MV_per_cm": 2.29}, "Zr": {"coordination": 6.6, "bond_A": 2.146, "bader_charge_e": 2.69, "mean_born_charge_e": 5.45, "shift_against_O_pm_per_MV_per_cm": 1.9}, "Mo": {"coordination": 4.1, "bond_A": 1.811, "bader_charge_e": 2.82, "mean_born_charge_e": 5.93, "shift_against_O_pm_per_MV_per_cm": 0.99}, "O": {"coordination": 3.1, "bond_A": 2.102, "bader_charge_e": -1.31, "mean_born_charge_e": -2.65}}, "largest_shear_stress_that_the_held_shape_leaves_GPa": 0.6, "anions'_mean_tetragonal_shift_along_a_b_c_A": [0.29, 0.05, 0.01], "effective_polar_frequency_per_cm": 236, "ions'_part_of_the_permittivity_33": {"linear": 45.2, "between fields of ±1 MV/cm": 45.4}}}, "monoclinic (P2₁/c)": {"mean_static_permittivity": {"r²SCAN+rVV10": 21.9, "r²SCAN": 22.4, "PBEsol": 23.0, "LDA": 21.5, "HSE06": 22.0}, "static_permittivity's_principal_values": {"r²SCAN+rVV10": [17.7, 23.5, 24.7], "r²SCAN": [18.0, 24.0, 25.3], "PBEsol": [18.6, 24.4, 26.0], "LDA": [17.5, 22.7, 24.3], "HSE06": [17.6, 23.4, 25.0]}, "mean_optical_permittivity": {"r²SCAN+rVV10": 5.13, "r²SCAN": 5.07, "PBEsol": 5.58, "LDA": 5.6, "HSE06": 4.65}, "Hill_bulk_and_shear_moduli_GPa": {"r²SCAN+rVV10": [153, 83]}, "gap_eV": {"r²SCAN+rVV10": 2.16, "r²SCAN": 2.18, "PBEsol": 1.9, "LDA": 1.87, "HSE06": 3.38}, "lattice_constants_A": {"r²SCAN+rVV10": [5.27, 5.106, 5.211], "r²SCAN": [5.321, 5.134, 5.2], "PBEsol": [5.279, 5.109, 5.19], "LDA": [5.217, 5.065, 5.161], "HSE06": [5.321, 5.132, 5.172]}, "what_explains_them_in_r²SCAN+rVV10": {"angles_deg": [90.0, 90.0, 98.9], "volume_per_cation_site_A3": 34.63, "density_g_per_cm3": 5.845, "by_element": {"Zn": {"coordination": 4.8, "bond_A": 2.067, "bader_charge_e": 1.41, "mean_born_charge_e": 2.58, "shift_against_O_pm_per_MV_per_cm": 0.85}, "Zr": {"coordination": 6.6, "bond_A": 2.137, "bader_charge_e": 2.68, "mean_born_charge_e": 5.36, "shift_against_O_pm_per_MV_per_cm": 0.62}, "Mo": {"coordination": 6.0, "bond_A": 1.952, "bader_charge_e": 2.85, "mean_born_charge_e": 6.59, "shift_against_O_pm_per_MV_per_cm": 0.74}, "O": {"coordination": 3.3, "bond_A": 2.116, "bader_charge_e": -1.31, "mean_born_charge_e": -2.63}}, "effective_polar_frequency_per_cm": 333, "ions'_part_of_the_permittivity_33": {"linear": 18.1, "between fields of ±1 MV/cm": 18.2}}}}, "changes": {"from": "ZrO2, stress-free", "the polar phase's mean static permittivity": {"r²SCAN+rVV10": 2.8, "r²SCAN": 4.9, "PBEsol": 2.9, "LDA": 2.4, "HSE06": 4.2, "methods_agree_on_the_sign": "yes"}, "the polar phase's e33, in C/m²": {"r²SCAN+rVV10": -0.29, "r²SCAN": -1.03, "PBEsol": -0.21, "LDA": -0.1, "HSE06": -0.52, "methods_agree_on_the_sign": "yes"}, "the polar phase's d33 with its plane clamped, in pm/V": {"r²SCAN+rVV10": -1.18, "r²SCAN": -4.11, "PBEsol": -0.94, "LDA": -0.54, "HSE06": -1.87, "methods_agree_on_the_sign": "yes"}, "the tetragonal phase's mean static permittivity": {"r²SCAN+rVV10": -10.1, "r²SCAN": -17.3, "PBEsol": -11.3, "LDA": -1.4, "HSE06": -15.9, "methods_agree_on_the_sign": "yes"}, "the monoclinic phase's mean static permittivity": {"r²SCAN+rVV10": 2.1, "r²SCAN": 2.3, "PBEsol": 2.4, "LDA": 2.0, "HSE06": 2.8, "methods_agree_on_the_sign": "yes"}}, "r²SCAN+rVV10_structure_of_the_polar_phase": {"cell_A": [[10.532, 0.0, 0.0], [0.0, 10.073, 0.0], [0.0, 0.0, 10.14]], "fractional_positions": {"Zn": "0.9853 0.0018 0.9894; 0.4732 0.5081 0.4940", "Zr": "0.9821 0.9893 0.5030; 0.0156 0.7609 0.7541; 0.0129 0.7632 0.2490; 0.9877 0.4902 0.9986; 0.9891 0.4917 0.4994; 0.0167 0.2524 0.7457; 0.0187 0.2531 0.2452; 0.7660 0.9871 0.7562; 0.7690 0.9917 0.2472; 0.7393 0.7623 0.0078; 0.7313 0.7562 0.5018; 0.7676 0.4954 0.2484; 0.7311 0.2517 0.0070; 0.7391 0.2561 0.4980; 0.4877 0.9913 0.9964; 0.4875 0.9925 0.5061; 0.5089 0.7520 0.7409; 0.5145 0.7596 0.2512; 0.4859 0.4914 0.0040; 0.5133 0.2610 0.7494; 0.2625 0.9884 0.7535; 0.2602 0.9895 0.2428; 0.2336 0.7572 0.9993; 0.2335 0.7584 0.4990; 0.2688 0.4892 0.7491; 0.2664 0.4934 0.2521; 0.2303 0.2510 0.9990; 0.2392 0.2594 0.5011", "Mo": "0.7686 0.4869 0.7507; 0.5143 0.2671 0.2607", "O": "0.8614 0.8416 0.8695; 0.8812 0.8531 0.6246; 0.8648 0.8581 0.3764; 0.8774 0.8512 0.1282; 0.9300 0.5773 0.8087; 0.8120 0.5830 0.5852; 0.9310 0.5940 0.3249; 0.8165 0.5861 0.0681; 0.8519 0.3598 0.8657; 0.8903 0.3564 0.6230; 0.8618 0.3612 0.3731; 0.8870 0.3550 0.1199; 0.9288 0.0904 0.8124; 0.8135 0.0899 0.5727; 0.9266 0.0972 0.3291; 0.8163 0.0912 0.0741; 0.6149 0.8748 0.8732; 0.6325 0.8955 0.6253; 0.6159 0.8987 0.3750; 0.6329 0.8979 0.1236; 0.6907 0.6319 0.8128; 0.5678 0.6609 0.5685; 0.6837 0.6601 0.3210; 0.5714 0.6571 0.0717; 0.6176 0.3954 0.8769; 0.6590 0.3881 0.6405; 0.6008 0.3865 0.3782; 0.6315 0.3890 0.1347; 0.6736 0.1476 0.8367; 0.5690 0.1632 0.5708; 0.6774 0.1708 0.3112; 0.5604 0.1636 0.0854; 0.3643 0.8546 0.8735; 0.3834 0.8583 0.6247; 0.3660 0.8684 0.3734; 0.3889 0.8548 0.1217; 0.4352 0.5903 0.8267; 0.3139 0.5996 0.5804; 0.4285 0.5952 0.3143; 0.3159 0.5837 0.0691; 0.3669 0.3545 0.8792; 0.3876 0.3579 0.6242; 0.3691 0.3470 0.3660; 0.3958 0.3476 0.1331; 0.4337 0.0891 0.8171; 0.3190 0.0899 0.5673; 0.4438 0.1116 0.3136; 0.3187 0.0846 0.0647; 0.1155 0.8936 0.8785; 0.1323 0.8924 0.6270; 0.1122 0.8969 0.3756; 0.1421 0.8805 0.1315; 0.1771 0.6534 0.8238; 0.0623 0.6618 0.5697; 0.1807 0.6581 0.3239; 0.0639 0.6553 0.0707; 0.1110 0.3871 0.8739; 0.1377 0.3946 0.6234; 0.1171 0.3922 0.3738; 0.1388 0.3922 0.1230; 0.1850 0.1596 0.8172; 0.0695 0.1589 0.5682; 0.1873 0.1577 0.3200; 0.0718 0.1535 0.0756"}}, "notes_on_the_results": {"doubts": ["In every method the tetragonal cell has distorted with the cell's own period, and only 57 to 68% of the Hf and Zr that could have eight bonds keep them. That can halve its permittivity.", "In r²SCAN+rVV10 the tetragonal cell would deform if it were wholly free, so its permittivity is only that of a held cell. The other methods weren't tested for that."]}, "run_times": ["one phase's search with PET-MAD, and its r²SCAN+rVV10 relaxations in our DFT code, 6 runs (96 atoms): 173 to 1,091 s each on 8 vCPUs (AMD EPYC, Intel Xeon).", "r²SCAN+rVV10 relaxations and responses to fields and strains, for 3 phases, in our DFT code (96 atoms): 3,338 s on 16 vCPUs (AMD EPYC).", "the phases relaxed again in r²SCAN, in our DFT code, with steps from PET-MAD (96 atoms): 330 s on 8 vCPUs (Intel Xeon).", "r²SCAN relaxations and responses to fields and strains, for 3 phases, in our DFT code (96 atoms): 1,175 s on 16 vCPUs (AMD EPYC).", "the phases relaxed again in PBEsol, in our DFT code, with steps from PET-MAD (96 atoms): 249 s on 8 vCPUs (Intel Xeon).", "PBEsol relaxations and responses to fields and strains, for 3 phases, in our DFT code (96 atoms): 1,000 s on 16 vCPUs (AMD EPYC).", "the phases relaxed again in LDA, in our DFT code, with steps from PET-MAD (96 atoms): 214 s on 8 vCPUs (Intel Xeon).", "LDA relaxations and responses to fields and strains, for 3 phases, in our DFT code (96 atoms): 1,109 s on 16 vCPUs (Intel Xeon).", "HSE06 relaxations and responses to fields and strains, for 3 phases, in our DFT code (96 atoms): 376 s on one H100."]}